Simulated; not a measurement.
{"formula": "KNaMoBr6", "space_group": "P-31c", "property": "magnetic ordering temperature, exchange couplings and magnons", "method": {"name": "r²SCAN+U+rVV10 (U = 2.7 eV on Mo) fit to collinear orders' energies, with a classical Monte Carlo", "program": "The DFT code and UppASD 6.0.2", "known_error": "On oxides and fluorides with a U it was mostly too low, and came within a quarter of the measured ordering temperature for 7 of 9 in our first test but only 1 of 11 in a second, where it gave 0.1 to 2 times the measured one, and it was far too high for a ferromagnetic iodide."}, "notes": ["The couplings are from the energies of collinear orders, with the relaxed crystal held. 9 runs were made, in cells of up to 36 atoms. The k-meshes have 16 to 48 points.", "The Curie–Weiss temperature is much rougher than an ordering temperature, and can have the wrong sign where couplings compete.", "A coupling's neighbours are the number of such pairs that an atom of its first site has, on average.", "With the same couplings, quantum spins S would have mean-field and Curie–Weiss temperatures (S + 1)/S times as large as these classical ones.", "With a U the couplings and magnons may still be too strong. Classical spins order too low, which can hide that in the temperature.", "The remaining notes are on the crystal's structure and ground state.", "r²SCAN+U+rVV10 can choose the wrong magnetic order, or give one to a crystal that really has none."], "caution": "The crystal's structure or ground state is in some doubt; see the notes after the results.", "values": {"curie_temperature_K": 11, "mean_field_temperature_K": 14, "curie_weiss_temperature_K": 14, "model_keeps_the_order": true, "magnon_bandwidth_meV": 4.8, "spin_wave_stiffness_meV_Å2": 32, "exchange_stiffness_pJ_per_m": 0.09, "mean_spins_with_what_they_induce_μB": {"Mo": 2.0}, "chief_couplings": [{"pair": "Mo–Mo", "distance_Å": 7.22, "neighbours": 6, "J_meV": 0.21}, {"pair": "Mo–Mo", "distance_Å": 7.74, "neighbours": 6, "J_meV": 0.38}]}, "structure": {"cell": {"a": 7.225, "c": 13.032}, "sites": [["K", "2b", 0, 0, 0], ["Na", "2c", "1/3", "2/3", 0.25], ["Mo", "2d", "2/3", "1/3", 0.25], ["Br", "12i", 0.0378, 0.3855, 0.6359]], "relaxed_in": "r²SCAN+U+rVV10 (U = 2.7 eV on Mo)", "starting_structure": "a calculated one from the Alexandria database"}, "ground_state": {"method": "r²SCAN+U+rVV10", "program": "dft", "energy_above_hull_meV_per_atom": 76, "magnetic_order": "ferromagnetic"}, "notes_on_the_results": {"notes": ["They are fitted to E = −Σ J e·e over pairs of unit vectors, so a positive J favours parallel spins. There are 2 couplings, out to 7.7 Å, which take in those of longer bonds. The fit misses the energies by 0.01 meV per spin, where those energies span 2.4 meV per spin.", "All of one atom's couplings add up to: Mo +3.51 meV.", "In the model this order is stable against every small turn, so no spiral, canting or other order lies lower.", "The magnons are from linear spin-wave theory without anisotropy. Their stiffness is the geometric mean of three principal values that run from 26 to 48 meV Å².", "The remaining notes are on the crystal's structure and ground state.", "The gap in r²SCAN+U+rVV10 may be too narrow, but a U on Mo or W can also open a gap in a crystal that is really a metal."]}, "run_times": {"this_property": ["r²SCAN+U+rVV10 single point, 9 runs (spin-polarised): from 7 s (18 atoms, 48 k-points) to 46 s (36 atoms, 32 k-points) on 16 vCPUs, summing to 3.8 min.", "UppASD, classical Heisenberg Monte Carlo temperature scan with the model's ground state and spin waves (2 spins and 12 couplings per cell, supercells of some thousands of spins): 19 s on 16 vCPUs (AMD EPYC).", "Together these used 65 vCPU-minutes."]}}